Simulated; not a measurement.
{"formula": "CaSc5Al3", "space_group": "P6_3/mcm", "property": "orbital make-up of the electronic states", "method": {"name": "r²SCAN, with Löwdin's projections of the states", "program": "our DFT code", "known_error": "In our tests on 61 crystals, our DFT code and VASP agreed within 0.05 eV on a centre and 1 point on a share nine times in ten, but another choice of orbitals often changes a share by 10 to 60% of itself, and typically moves a centre by 0.1 eV, or by 0.3 for an early metal's d and 0.7 for a metal's p."}, "notes": ["Our DFT code projects the states on free atoms' orbitals, made orthogonal by Löwdin's method, and our own script averages over energy, so counts and shares are approximate.", "A shell's centre is the mean energy of the middle 80% of its filled states, over all its element's atoms, and its marks are the means around their 10% and 90% points. Its count includes its share of the bonds, so a formally empty shell has one too.", "Energies are from the Fermi level, and states are counted down to −17 eV. A shell may have gaps between its marks, so its centre is a mean and needn't be a level. Weight in a distant band can pull a mark far out, and the centre too.", "Densities of states are of both spins, and are converged to about 5%, except beside narrow peaks and in dips. Those at the Fermi level are averaged over about 0.1 eV, so beside a steep edge they take in its tail.", "The rest of the states lies in shells that aren't named, such as most elements' outer s, or in no orbital, as between the atoms. Most metals' empty p shells aren't projected on, so their neighbours' counts and shares take in part of that weight.", "The empty d shell of Ca is projected on for the shares, and not for the counts.", "The d shells of Ca and Sc are wide enough to take in part of the neighbours' states, so their weight in the filled states and at the Fermi level can be too high."], "caution": "The crystal's structure or ground state is in some doubt; see the notes after the results.", "structure": {"cell": {"a": 8.589, "c": 6.285}, "sites": [["Ca", "2b", 0, 0, 0], ["Sc", "4d", "1/3", "2/3", 0], ["Sc", "6g", 0.3337, 0, 0.25], ["Al", "6g", 0.6588, 0, 0.25]], "relaxed_in": "r²SCAN", "starting_structure": "a calculated one from the Alexandria database"}, "values": {"filled_shells": {"Sc 3d": {"electrons_per_atom": 1.8, "centre_eV": -1.23, "lower_mark_eV": -3.6, "upper_mark_eV": -0.2}, "Al 3p": {"electrons_per_atom": 2.9, "centre_eV": -1.69, "lower_mark_eV": -3.4, "upper_mark_eV": -0.6}}, "states_at_the_fermi_level_per_eV_per_atom": 0.73, "mean_states_per_eV_per_atom_in_ranges_from_the_fermi_level": {"−1.5 to 0 eV": 0.86, "−0.3 to 0 eV": 0.64, "0 to 0.3 eV": 0.86, "0 to 1.5 eV": 0.94}, "shares_at_the_fermi_level_percent": {"Sc 3d": 80, "Al 3p": 8, "Ca 3d": 4, "the rest": 9}, "states_at_the_fermi_level_per_eV_per_atom_of_its_element": {"Ca 3d": 0.27, "Sc 3d": 1.05, "Al 3p": 0.17}}, "ground_state": {"method": "r²SCAN", "program": "our DFT code", "energy_above_hull_meV_per_atom": 59, "magnetic_order": "ferromagnetic", "kind_of_order_is_decided_in_this_method": false}, "notes_on_the_results": {"notes": ["Within 1.5 eV of the Fermi level the density of states, per eV and atom and averaged over about 0.1 eV, is highest (1.20) at −0.80 eV. It stays above half of that from −1.73 to −0.48 eV, which reaches beyond those 1.5 eV. Within 1.5 eV of the Fermi level it is lowest (0.41) at −0.40 eV.", "The remaining notes are on the crystal's structure and ground state.", "The magnetic order is undecided, since the lowest states are too close to rank with confidence. DFT often gives a metal weak moments that the real one lacks, so this one's may not be real."]}, "run_times": {"this_property": ["Our DFT code, r²SCAN single point with density of states, 2 runs (18 atoms, 150 k-points, 891-point k-mesh for the density of states, spin-polarised): 51 to 52 s each on 16 vCPUs (AMD EPYC).", "Of these, the runs added for the analysis of the shells (methods run: r²SCAN) used 14 vCPU-minutes.", "Of these, the runs added for the analysis of the Fermi level (methods run: r²SCAN) used 14 vCPU-minutes.", "A calculation may also rest on runs that weren't added for it."]}}